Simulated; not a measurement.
{"fragment": "CHNH", "formula": "CH2N", "face": "δ-Ni₂Si(100)", "about": "Part of a network of reactions for the thermal atomic layer deposition of Ni2Si on itself. The slab was cut from the crystal at rev-vdW-DF2's lattice (a = 5.016, b = 3.715, c = 7.040 Å), and is 6.9 Å thick, with its lowest 44% of atoms held and Ni outermost. In rev-vdW-DF2 it had the lowest surface energy, by only 1 to 3%, of 57 endings of 9 low-index faces that aren't polar, each in its smallest cell, at chemical potentials midway between those of the film's equilibria with its two neighbouring solids. In rev-vdW-DF2's tests of this slab with Cl, CO and an adatom, a finer k-mesh than the energies' moved an energy of adsorption by up to 0.007 eV (0.5%), a wider cell (where the site was the same) by 0.009 eV (0.7%), and more held layers by 0.07 eV (5.0%), where the percentages are of those energies' mean size. The film is taken to be this form of the crystal, though it may grow in another, or be amorphous.", "method": "Plane-wave PAW DFT. rev-vdW-DF2 made the structures and vibrations, from starts that learned potentials proposed, and r²SCAN+rVV10, optB88-vdW and RPBE are single points on those structures. optB88-vdW is close kin to rev-vdW-DF2, so their agreement shows little, and RPBE has no dispersion, so it binds large fragments too weakly. A star marks what is adsorbed. Each fragment is alone in its cell on a clean face, where a film that grows is crowded and rough. Energies are electronic, with no zero-point energy unless they say so. The slab is Ni48Si24, with its lowest 32 atoms held, in a cell of 1.05 nm² by 22.5 Å, with a dipole correction. Its k-mesh is 2×2 shifted for structures and 3×3 for energies, which are extrapolated from a Gaussian smearing of 0.2 eV. Each energy had a search for lower electronic states. rev-vdW-DF2's also tested for a magnet, and the other methods have spin only where it found one. Free molecules and solids were relaxed in rev-vdW-DF2 too, in cells and meshes of their own, and each method has one cutoff for them and the slab. Atoms count as bonded within 1.22 times the sum of their covalent radii plus 0.1 Å, and hollows of different stacking aren't told apart. Wavenumbers are with the slab held still, so by the reduced mass the stretch of a bond to one of its atoms is too low, by up to about half where that atom is much the lighter.", "search": "The learned potential PET-MAD relaxed 40 starts, which were made by docking it at random sites. It then tried 16 changes to the lowest. Another learned potential relaxed 96 more starts. DFT relaxed 2 of the proposed structures.", "known_errors": ["Against 9 binding energies of H, O and small molecules on Ru, Rh and Ir, derived from measurements, the mean absolute error was 0.33 eV (29% of the mean size) in rev-vdW-DF2, 0.49 (43%) in r²SCAN+rVV10, 0.33 (29%) in optB88-vdW and 0.29 (25%) in RPBE. In rev-vdW-DF2, all of them were too strong. RPBE's error is mostly that of NH₃ and two alkanes, which it binds too weakly or not at all. In rev-vdW-DF2, 7 differences between them of over 0.2 eV (0.61 on average) were 25% off, and 100% had the right sign. So rev-vdW-DF2 missed our pass mark (0.2 eV and 25%, with differences under 50% off and 85% right in sign). Trends between faces are barely tested. No measured case had a halogen, a precursor or a large ligand, or was on Mo or a compound.", "A random 75 early fragments were searched again, about three times as hard and from another seed. In rev-vdW-DF2 that found a state over 0.1 eV lower (3% of a mean formation energy) in 6 of them, by at most 0.8 eV. The larger ones among them had had about 50 to 65 starts on PET-MAD, where later ones have 112."], "formation_energy_eV": {"reaction": "CH4(g) + NH3(g) → CHNH* + 2.5 H2(g)", "rev-vdW-DF2": 1.2, "r²SCAN+rVV10": 1.32, "optB88-vdW": 1.18, "RPBE": 1.87, "range": "0.69 eV, 50% of their mean size (0.14 eV without RPBE)", "signs": "agree"}, "in_rev-vdW-DF2": {"bonded": "C to 1 Ni; N to 1 Ni", "bonds_to_the_slab_Å": {"C1–Ni(s)": [1.88], "N3–Ni(s)": [1.92]}, "own_bonds_Å": {"C1–H2": 1.11, "C1–N3": 1.3, "N3–H4": 1.03}, "bader_charge_e": -0.33, "bader_charges_e": {"C1": 0.43, "H2": 0.03, "N3": -1.15, "H4": 0.36}, "work_function_eV": {"clean": 4.95, "with_it": 4.46}, "d_band_centre_of_the_bonded_atoms_when_clean_eV": -1.33, "largest_move_of_a_slab_atom_Å": 0.25, "wavenumbers_cm-1": "112 293 305 389 507 568 936 1138 1311 1431 2882 3319", "poses_and_their_eV_above_it_on_the_structures_mesh": [["C to 1 Ni; N to 1 Ni", 0.0], ["C to 1 Ni; N to 1 Ni", 0.36]], "structure_Å": "C1 0.00 0.00 1.60; H2 -0.47 0.26 2.57; N3 0.95 -0.89 1.64; H4 1.18 -1.26 2.57; Ni(s) -0.66 0.85 0.06; Ni(s) 1.86 -1.55 0.08"}, "run_times": ["a search for a fragment's poses with the learned potential PET-MAD (76 atoms): 144 s on 16 vCPUs (AMD EPYC).", "relaxations with a learned potential, and not DFT (76 atoms): 8 s on one shared H100.", "rev-vdW-DF2 relaxation of a slab, 3 runs (72 to 76 atoms): 23 to 257 s each on 16 vCPUs (AMD EPYC, Intel Xeon).", "rev-vdW-DF2 single point on a slab, with a search for lower electronic states, 3 runs (72 to 76 atoms): 21 to 319 s each on 16 vCPUs (AMD EPYC, Intel Xeon).", "r²SCAN+rVV10 single point on a slab, with a search for lower electronic states, 2 runs (72 to 76 atoms): 89 to 455 s each on 16 vCPUs (AMD EPYC, Intel Xeon).", "optB88-vdW single point on a slab, with a search for lower electronic states, 2 runs (72 to 76 atoms): 32 to 58 s each on 16 vCPUs (AMD EPYC).", "RPBE single point on a slab, with a search for lower electronic states, 2 runs (72 to 76 atoms): 26 to 37 s each on 16 vCPUs (AMD EPYC).", "rev-vdW-DF2 force constants of an adsorbate by finite differences in the DFT code (76 atoms): 336 s on 16 vCPUs (AMD EPYC)."]}